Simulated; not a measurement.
{"formula": "LuNiSi3", "space_group": "Cmmm", "property": "Bader charges", "method": {"name": "r²SCAN, with Bader's analysis of the density", "program": "our DFT code", "known_error": "In our tests on over 100 crystals, our DFT code's and VASP's mean charges of an element differed by 0.01 e in the median, and by about 0.3 e at most, in perchlorates, where our DFT code's match a calculation with all the electrons."}, "notes": ["Sites are numbered by element in the order of the structure's list, and are given only where an element's atoms differ by 0.05 e or more.", "A Bader charge is not an oxidation state: in a salt it's usually smaller, and in an alloy it also counts how the atoms share the space.", "Our own script averages the atoms' charges, and gives any maximum of the density on a bond between two like atoms of a non-metal or metalloid to those atoms.", "Electrons between the atoms, as in an electride, count as an atom's unless the density has a maximum there."], "structure": {"cell": {"a": 3.878, "b": 20.747, "c": 3.883}, "sites": [["Lu", "4i", 0, 0.1692, 0], ["Ni", "4j", 0, 0.3888, 0.5], ["Si", "4i", 0, 0.4434, 0], ["Si", "4j", 0, 0.0567, 0.5], ["Si", "4j", 0, 0.2821, 0.5]], "relaxed_in": "r²SCAN", "starting_structure": "a calculated one, made by putting other elements into a structure from the Materials Project or the Crystallography Open Database and relaxing it with the learned potential PET-OMat"}, "values": {"mean_charges_e": {"Lu": 1.64, "Ni": -1.12, "Si": -0.17}, "charges_of_unlike_sites_e": {"Si1": 0.12, "Si2": 0.13, "Si3": -0.77}, "mean_basin_volumes_Å3": {"Lu": 13.9, "Ni": 14.7, "Si": 16.5}}, "ground_state": {"method": "r²SCAN", "program": "our DFT code", "energy_above_hull_meV_per_atom": 0, "magnetic_order": "none"}, "run_times": {"this_property": ["Our DFT code, r²SCAN single point with Bader charges (10 atoms, 640 k-points): 66 s on 4 vCPUs (Intel Xeon)."]}}